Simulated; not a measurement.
{"formula": "CdInGaTe2Se2", "space_group": "C2", "property": "spin–orbit splittings at the band edges", "method": {"name": "r²SCAN with spin–orbit coupling", "program": "dft", "known_error": "In our tests on 11 semiconductors with no atom heavier than tellurium, r²SCAN's split-off energies were typically 5% under the measured ones (in Carrier and Wei, arXiv:cond-mat/0403409), while its gaps are usually too narrow, and its spin splittings have had only one test against measurement (Sakano et al., arXiv:1205.3005)."}, "notes": ["The bands, and so the gap, were made self-consistent with spin–orbit coupling, with no atom moved.", "The remaining notes are on the crystal's structure and ground state.", "The gap in r²SCAN+rVV10 is typically 20 to 30% too narrow, by our tests.", "With spin–orbit coupling a gap in r²SCAN+rVV10 is usually too narrow, so it needn't be nearer the real one than the gap without."], "caution": "Some of these results are doubtful; see the notes after them.", "structure": {"cell": {"a": 8.503, "b": 11.364, "c": 6.105, "beta": 133.32}, "sites": [["Cd", "2a", 0, 0, 0], ["In", "2a", 0, 0.5025, 0], ["Ga", "2b", 0, 0.2641, 0.5], ["Te", "4c", 0.2312, 0.6512, 0.4984], ["Se", "4c", 0.2373, 0.3637, 0.9841]], "relaxed_in": "r²SCAN+rVV10", "starting_structure": "a calculated one from the Open Quantum Materials Database"}, "values": {"r²SCAN_gap_without_the_coupling_eV": 1.45, "r²SCAN_gap_with_the_coupling_eV": 1.3, "valence_top_at": "Γ", "conduction_bottom_at": "Γ", "valence_spin_splitting_meV": 0, "valence_spin_splitting_coefficient_α_eV_Å": 0.11, "conduction_spin_splitting_meV": 0, "conduction_spin_splitting_coefficient_α_eV_Å": 0.27}, "ground_state": {"method": "r²SCAN+rVV10", "program": "dft", "energy_above_hull_meV_per_atom": 25, "magnetic_order": "none"}, "notes_on_the_results": {"notes": ["Without the coupling, the valence edge at Γ has three levels within 394 meV. With it, the second pair of levels there lies 240 meV lower than the first, and the third 812 meV lower. The closest fit to one threefold level has a split-off energy of 630 meV. That doesn't count as a value, since levels so far apart may be unrelated, and fit by chance.", "Without the coupling, the conduction edge isn't a threefold level that lies clear of the other bands, so it gets no split-off energy.", "Spins at the valence edge: the band's two branches lie within 1 meV of each other. Near Γ they part by 2αk, with a linear coefficient α of 0.11 eV Å along [1 0 2] and next to nothing across it. The spins keep mostly to one axis, along [3 0 1]. Their component along it makes up 100% of their squared length, with each direction of k weighted by its splitting squared. Rashba's pattern makes up 46% of the spins' squared length, with the same weights.", "Spins at the conduction edge: the band's two branches lie within 1 meV of each other. Near Γ they part by 2αk, with a linear coefficient α of 0.27 eV Å along [1 0 2], 0.12 along [1 0 0], and next to nothing at right angles to both. The spins circle round the point at right angles to k, in Rashba's pattern. Their component along any one axis makes up at most 84% of their squared length, with each direction of k weighted by its splitting squared. Rashba's pattern makes up 86% of the spins' squared length, with the same weights."]}, "run_times": {"this_property": ["r²SCAN single point, 2 runs (7 atoms): 17 s (48 k-points) and 36 s (192 k-points) on 4 vCPUs (Intel Xeon).", "r²SCAN single point with band energies, 2 runs (7 atoms, 48 k-points): 17 s (bands at 5 k-points) and 51 s (bands at 109 k-points) on 4 vCPUs (Intel Xeon).", "r²SCAN+SOC single point with band energies (7 atoms, 48 k-points, with a search for the band edges over many further k-points): 52 s on 16 vCPUs (Intel Xeon).", "Together these used 22 vCPU-minutes."]}}